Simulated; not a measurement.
{"property": "core-level binding energies and their shifts (XPS)", "surface": "bare Co(0001)", "species": "TiCl4 (titanium tetrachloride), adsorbed whole. Its Ti is bonded to 1 Co of the surface; 2 of its Cl are each bonded to 1 Co of the surface; 2 of its Cl are each bonded to 2 Co of the surface.", "structure_from": "r²SCAN+rVV10 in our DFT code relaxed it, after a search with a learned potential. It's the lowest structure found in which the adsorbate stays whole, and its reactions, which may lead lower, weren't searched for. In that functional it lies at -2.69 eV from the clean slab and the free adsorbate.", "series": ["Core levels after adsorption of compounds of Ti on bare Co(0001), changing the ligands", "Core levels after adsorption of the compounds MCl4 on bare Co(0001), changing the central atom M", "Core levels after adsorption of TiCl4 on the close-packed faces of bare metals, changing the metal", "Core levels after adsorption of TiCl4 on the metals, nitrides and oxides that meet in selective deposition, changing the surface"], "slab": "The slab was cut from the bulk crystal, with 4 atomic layers. The lowest 2 are held at the bulk's places. Here its cell has 64 Co, Ti and 4 Cl in all, on 0.84 nm², which makes 1.19 of the added species per nm².", "definition": "A binding energy is the energy that takes one electron out of that atom's core shell, with the other electrons relaxed and the nuclei held, as in the main line of an X-ray photoelectron spectrum (XPS). It counts from the Fermi level. For a shift from a gas, the clean face's work function is added. A shift is this line less the other, so that a positive one is a higher binding energy. Its initial-state part is the change in the depth of the shell's Kohn–Sham level without a hole, and its final-state part is the rest, which is negative where the hole is better screened. Satellites, multiplets and vibrations are left out.", "method": "Plane-wave PAW DFT in VASP 6.6.1, in r²SCAN, RPBE and PBEsol, all on that one structure, with a cutoff of 450 eV, real-space projectors, Gaussian smearing of 0.15 eV, a shifted 3×3 mesh, and the Coulomb kernel cut off across the vacuum. The PAW files are Co, Ti_sv and Cl_GW. Each energy is the difference of two self-consistent total energies, with and without the hole (ΔSCF). The hole is spherical and has no spin, and the rest of the core is frozen. The runs are spin-polarised, with a free moment. The electron goes to the Fermi level. Our own classical correction, for a charge and its mirror image with the calculated dipole, takes out the repulsion of the hole's periodic images. Charges are Bader's, from critic2, and count the hole's own. They're only a rough guide to a shift, since a hole makes its atom's basin swell, and the border between two atoms of one element moves easily. So a species' gain of Bader electrons overstates what the hole draws from the slab, most of all where its atom is bonded to the surface. A bond here is a distance within about 0.4 Å of the sum of two covalent radii.", "scale": "The calculation gives only differences, so each functional is made to match one measured line of each element, which no shift depends on: Ti 2p3/2 at 453.8 eV from the Fermi level in titanium (as given by the X-Ray Data Booklet); Cl 2p3/2 at 207.39 eV in HCl gas (as given by Beach, 1985); Co 2p3/2 at 778.06 eV from the Fermi level in CoTe₂ (as given by Shelke et al., 2025).", "known_errors": "Our lab check was on faces of metals, clean and with atoms or small molecules. r²SCAN missed 19 measured shifts of the substrate's own top atoms by 0.07 eV on average, or 20% of their mean size (RPBE by 0.06 eV and PBEsol by 0.06 eV), and by 0.1 at most, and had the right sign in 15 of the 15 of 0.2 eV or more. It missed 34 binding energies by 0.20 eV on average, or 0.05% (RPBE by 0.26 eV and PBEsol by 0.27 eV), and by 0.7 at most. In a change of those from one species or surface to another it missed by 0.29 eV, or 23% of the changes' mean size. That met our own marks. It had no case like this one, with such a species on this sort of substrate, so these values' errors may be larger. A transition metal's own line in a compound is less sure: r²SCAN missed 6 measured shifts of Ti, Cr, Fe and Co between gases by 0.45 eV on average, or 18% (HSE06 by 0.30 eV). The scale of Ti and Co is set in a metallic crystal, and carries over to other materials less well. On such scales r²SCAN's binding energies of gases were off from measurements by -0.1 to +0.1 eV for Sn, -1.2 to -0.3 eV for Ti, -1.1 to -0.3 eV for Cr, +0.3 to +0.4 eV for Fe and +0.2 to +0.9 eV for Co (at most 0.3%), and no other element was tested. A distance between such a line and another element's has that error too, and shifts between like compounds should be surer. On the molecules by which we chose the PAW files, r²SCAN's shifts differed on average from those of all-electron PySCF, whose whole core relaxes, by 0.09 eV for Ti (3%; 3 molecules; 0.10 eV in the final-state part alone), 0.09 eV for Cl (3%; 7 molecules; 0.03 eV in the final-state part alone) and 0.04 eV for Co (5%; 2 molecules; 0.17 eV in the final-state part alone). In tests on Al, Cu or Ru, a line moved by 0.02 eV on average and 0.07 at most with the holes twice as far apart, at the same coverage (6 holes, in PBEsol); by 0.01 eV on average and 0.02 at most with a finer k-mesh (6 holes, in PBEsol); by 0.04 eV on average and 0.14 at most with a cutoff of 600 eV and exact projectors (6 holes, in r²SCAN). At the top of a tall species the holes' distance moved one by 0.11 eV. No thicker slab of a metal was tested. No shift of a surface species from a free molecule was checked against measurements, and such a one also has the error of the face's vacuum level. The lines are for this coverage, and include the field of the species in the other cells. In three PBEsol tests outside metals, a quarter of the coverage moved a line by 0.14 to 0.37 eV, or 14 to 27% of the species' change to the vacuum level. A line also depends on its structure: bonds 0.02 Å shorter moved one molecule's Hf 4f by 0.22 eV.", "substrate": {"about": "Its own lines are of a hole in a supercell of 36 atoms of the bulk crystal, at the slab's calculated lattice. The scales' crystals have lattices of their own, so even a pure metal's line can differ a little from the one that sets its scale.", "binding_energy_eV": {"Co 2p3/2": {"r²SCAN": 778.42, "RPBE": 778.29, "PBEsol": 778.35}}, "clean_face's_work_function_eV": {"r²SCAN": 5.01, "RPBE": 4.78, "PBEsol": 5.1}, "work_function_with_the_species_in_r²SCAN_eV": 4.89}, "lines": [{"line": "Ti 2p3/2", "atom": "Ti1", "which_is": "Ti in TiCl4, bonded to 4 Cl, and to Co of the surface", "atoms_like_it_with_itself": 1, "bond_lengths_ang": {"Cl": [2.37, 2.37, 2.44, 2.51], "surface Co": [2.13]}, "height_over_the_clean_face's_outermost_heavy_atom_ang": 1.9, "doubt": "The atom has a moment, so its measured line is split by the hole's spin, and this is only about the mean of those parts. So cases with and without spin compare poorly.", "binding_energy_eV": {"r²SCAN": 454.05, "RPBE": 454.34, "PBEsol": 454.43}, "shifts": [{"from": "free TiCl4's Ti bonded to 4 Cl", "eV": {"r²SCAN": -5.89, "RPBE": -5.47, "PBEsol": -5.02}, "initial-state_part_in_r²SCAN_eV": -1.48, "final-state_part_in_r²SCAN_eV": -4.41}], "in_r²SCAN": {"bader_charge_without_and_with_the_hole_e": [1.64, 1.28], "species'_gain_of_bader_electrons_with_the_hole": 1.27, "moment_without_and_with_the_hole_muB": [-0.67, -2.19], "correction_for_the_hole's_images_already_included_eV": 0.0}}, {"line": "Cl 2p3/2", "atom": "Cl2", "which_is": "Cl in TiCl4, bonded to Ti, and to 2 Co of the surface", "atoms_like_it_with_itself": 2, "bond_lengths_ang": {"Ti": [2.44], "surface Co": [2.45, 2.45]}, "height_over_the_clean_face's_outermost_heavy_atom_ang": 2.2, "binding_energy_eV": {"r²SCAN": 198.94, "RPBE": 198.94, "PBEsol": 198.96}, "shifts": [{"from": "free TiCl4's Cl bonded to Ti", "eV": {"r²SCAN": -2.07, "RPBE": -2.19, "PBEsol": -1.97}, "initial-state_part_in_r²SCAN_eV": 0.49, "final-state_part_in_r²SCAN_eV": -2.56}], "in_r²SCAN": {"bader_charge_without_and_with_the_hole_e": [-0.6, -0.06], "species'_gain_of_bader_electrons_with_the_hole": 0.61, "range_of_the_like_atoms'_initial-state_shifts_from_this_one_eV": [0.0, 0.05], "correction_for_the_hole's_images_already_included_eV": -0.01}}, {"line": "Cl 2p3/2", "atom": "Cl3", "which_is": "Cl in TiCl4, bonded to Ti, and to Co of the surface", "atoms_like_it_with_itself": 2, "bond_lengths_ang": {"Ti": [2.37], "surface Co": [2.42]}, "height_over_the_clean_face's_outermost_heavy_atom_ang": 2.5, "binding_energy_eV": {"r²SCAN": 198.36, "RPBE": 198.41, "PBEsol": 198.42}, "shifts": [{"from": "free TiCl4's Cl bonded to Ti", "eV": {"r²SCAN": -2.65, "RPBE": -2.72, "PBEsol": -2.51}, "initial-state_part_in_r²SCAN_eV": -0.25, "final-state_part_in_r²SCAN_eV": -2.4}], "in_r²SCAN": {"bader_charge_without_and_with_the_hole_e": [-0.61, -0.04], "species'_gain_of_bader_electrons_with_the_hole": 0.64, "correction_for_the_hole's_images_already_included_eV": -0.03}}, {"line": "Co 2p3/2", "atom": "Co4", "which_is": "surface Co bonded to 9 Co, and to Cl of the species", "atoms_like_it_with_itself": 6, "bond_lengths_ang": {"Co": "2.41 to 2.48", "species Cl": [2.43]}, "height_over_the_clean_face's_outermost_heavy_atom_ang": 0.1, "doubt": "The atom has a moment, so its measured line is split by the hole's spin, and this is only about the mean of those parts.", "binding_energy_eV": {"r²SCAN": 778.22, "RPBE": 778.06, "PBEsol": 778.11}, "shifts": [{"from": "the substrate's own line", "eV": {"r²SCAN": -0.2, "RPBE": -0.24, "PBEsol": -0.24}, "initial-state_part_in_r²SCAN_eV": -0.17, "final-state_part_in_r²SCAN_eV": -0.03}], "in_r²SCAN": {"bader_charge_without_and_with_the_hole_e": [0.12, -0.01], "moment_without_and_with_the_hole_muB": [1.84, 0.49], "range_of_the_like_atoms'_initial-state_shifts_from_this_one_eV": [-0.02, 0.05], "correction_for_the_hole's_images_already_included_eV": 0.0}}, {"line": "Co 2p3/2", "atom": "Co5", "which_is": "surface Co bonded to 9 Co, and to Ti of the species", "atoms_like_it_with_itself": 1, "bond_lengths_ang": {"Co": "2.29 to 2.52", "species Ti": [2.13]}, "height_over_the_clean_face's_outermost_heavy_atom_ang": -0.2, "doubt": "The atom has a moment, so its measured line is split by the hole's spin, and this is only about the mean of those parts.", "binding_energy_eV": {"r²SCAN": 778.59, "RPBE": 778.46, "PBEsol": 778.5}, "shifts": [{"from": "the substrate's own line", "eV": {"r²SCAN": 0.17, "RPBE": 0.17, "PBEsol": 0.14}, "initial-state_part_in_r²SCAN_eV": -0.03, "final-state_part_in_r²SCAN_eV": 0.2}], "in_r²SCAN": {"bader_charge_without_and_with_the_hole_e": [-0.41, -0.43], "moment_without_and_with_the_hole_muB": [1.3, 0.2], "correction_for_the_hole's_images_already_included_eV": 0.0}}], "agreement_of_the_functionals": {"shifts_whose_sign_they_agree_on": 5, "shifts_whose_sign_they_disagree_on": 0, "their_mean_span": "0.28 eV, or 13% of the shifts' mean size"}, "clean_face's_top_atoms'_binding_energies_in_r²SCAN_eV": ["Co bonded to 9 Co, 0.0 Å deep: 778.28", "Co bonded to 12 Co, 1.9 Å deep: 778.47"], "structure": {"about": "In Å, with z along the outward normal. The atoms with lines are numbered, and the rest of the species and the slab's nearest atoms follow.", "cell_ang": [[9.853, 0.0, 0.0], [-4.927, 8.533, 0.0], [0.0, 0.0, 19.0]], "atoms": ["Ti1 0.00 0.00 0.00", "Cl2 2.10 1.21 0.23", "Cl3 -1.19 1.96 0.60", "Co4 -2.47 0.01 -1.89", "Co5 -0.02 -0.01 -2.13", "Cl 1.10 -2.01 0.60", "Cl -2.17 -1.25 0.17", "Co 0.02 -1.46 -3.90", "Co -1.27 0.76 -3.90", "Co 1.27 0.74 -3.89", "Co -2.45 -1.40 -3.84", "Co -1.22 2.14 -1.81", "Co 1.24 -2.13 -1.81", "Co -1.22 -2.14 -1.89", "Co -3.69 0.72 -3.87", "Co 1.27 2.14 -1.88", "Co 2.49 0.02 -1.87", "Co -4.92 0.00 -1.97", "Co -3.69 2.14 -1.96", "Co -3.71 -2.14 -1.93", "Co -6.13 2.15 -1.96", "Co 2.44 -1.40 -3.85", "Co 0.00 2.83 -3.85", "Co -2.45 2.86 -3.85", "Co -4.92 -1.42 -3.88", "Co -4.92 4.27 -1.97"]}, "run_times": ["the ground state of a slab in VASP, in PBEsol and then RPBE and then r²SCAN (69 atoms): 4,281 s on 16 vCPUs (AMD EPYC).", "a core hole of a slab in VASP, in PBEsol and then RPBE and then r²SCAN, 5 runs (69 atoms): 3,829 to 5,506 s each on 16 vCPUs (AMD EPYC)."]}